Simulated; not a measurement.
{"step": "BN* → B* + N*", "face": "Al₃Ta(110)", "about": "Part of a survey of atoms and small clusters of C, B, Si and P, some with N or O, which a precursor or co-reactant might leave in the thermal atomic layer deposition of Al3Ta on itself. The slab was cut from the crystal at rev-vdW-DF2's lattice (a = 3.846, c = 8.550 Å), and is 8.1 Å thick, with its lowest 57% of atoms held and Al outermost. In rev-vdW-DF2 it had the lowest surface energy of 23 endings of 9 low-index faces that aren't polar, each in its smallest cell, at chemical potentials midway between those of the film's equilibria with its two neighbouring solids. In rev-vdW-DF2's tests of this slab with Cl, CO and an adatom, a finer k-mesh than the energies' moved an energy of adsorption by up to 0.01 eV (0.7%), a wider cell (where the site was the same) by 0.01 eV (0.6%), and more held layers by 0.04 eV (2.3%), where the percentages are of those energies' mean size.", "method": "Plane-wave PAW DFT in our DFT code. rev-vdW-DF2 made the structures and vibrations, from starts that learned potentials proposed, and r²SCAN+rVV10, optB88-vdW and RPBE are single points on those structures. optB88-vdW is close kin to rev-vdW-DF2, so their agreement shows little, and RPBE has no dispersion, so it binds large fragments too weakly. A star marks what is adsorbed. Each fragment is alone in its cell on a clean face, where a film that grows is crowded and rough. Energies are electronic, with no zero-point energy unless they say so. The slab is Al66Ta18, with its lowest 48 atoms held, in a cell of 1.40 nm² by 22.5 Å, with a dipole correction. Its k-mesh is 2×2 shifted for structures and 3×3 for energies, which are extrapolated from a Gaussian smearing of 0.2 eV. Each energy had a search for lower electronic states. rev-vdW-DF2's also tested for a magnet, and the other methods have spin only where it found one. Wavenumbers are with the slab held still, so by the reduced mass the stretch of a bond to one of its atoms is too low, by up to about half where that atom is much the lighter. Reactants and products are each at their lowest found, and apart, from runs that aren't among those timed here. Atoms count as bonded within 1.22 times the sum of their covalent radii plus 0.1 Å, and hollows of different stacking aren't told apart.", "search": "The learned potential PET-MAD began 18 scans and 40 guesses with the bonds half made, and refined the lowest, which it also tried at 24 other places. Another learned potential climbed from 32 copies of the lowest tops. DFT tried 3 of the lowest paths, and a lower one may exist. Moves between sites and conformers are taken to be faster than the step. One calculator jumped between all these structures, which is the likely cause of any warning on its trajectory's energy.", "known_errors": ["Against 15 barriers of small molecules on Ru, Rh, Ir and NiAl, derived from measurements (three are those of functionals that match molecular beams, one of them RPBE), the mean absolute error was 0.41 eV (46% of the mean size) in rev-vdW-DF2, 0.50 (55%) in r²SCAN+rVV10, 0.35 (39%) in optB88-vdW and 0.16 (18%) in RPBE. On average rev-vdW-DF2 put the 7 from the gas 0.56 eV (77%) too low, the 5 splittings on the surface 0.29 eV (31%) too low and the 3 recombinations 0.28 eV (22%) too high. In rev-vdW-DF2, 29 differences between them of over 0.2 eV (0.87 on average) were 58% off, and 86% had the right sign. So rev-vdW-DF2 missed our pass mark (0.2 eV and 25%, with differences under 50% off and 85% right in sign). RPBE met it. Trends between faces are barely tested. No measured case had a halogen, a precursor or a large ligand, or was on Mo or a silicide.", "No measured case had B, Si, P, a bare cluster or a C–C scission, and the error in an energy of formation grows with each atom.", "A random 162 steps were searched again on PET-MAD alone, about three times as hard and from another seed. In rev-vdW-DF2 its top was over 0.1 eV lower (about 14% of a typical barrier) in 24, and that much higher in 11. Only 10 of the lower ones were converged saddles that lead to the products, and those were at most 0.5 eV lower.", "As a test of the program alone, VASP made r²SCAN+rVV10 single points on the same structures for 1099 steps of smaller fragments without spin. Its barriers differed from our DFT code's by a mean 0.004 eV (0.6% of their mean size), and by at most 0.03."], "outcome": "The top is a saddle that was converged on DFT's forces, with a negative curvature along its mode. DFT relaxations from its two sides gave the structures before and after it. Those could stop at 0.05 eV/Å, so either may be a shelf and no true minimum.", "top_above_the_reactants_eV": {"rev-vdW-DF2": 1.93, "r²SCAN+rVV10": 2.1, "optB88-vdW": 1.91, "RPBE": 2.0, "range": "0.19 eV, 10% of their mean size (0.19 eV without RPBE)"}, "reaction_energy_eV": {"rev-vdW-DF2": 1.45, "r²SCAN+rVV10": 1.6, "optB88-vdW": 1.43, "RPBE": 1.56, "range": "0.17 eV, 11% of their mean size (0.17 eV without RPBE)", "signs": "agree"}, "rates": {"about": "By transition-state theory, at kT/h over the highest in free energy of the top and the two sides, with no tunnelling, diffusion or count of equivalent paths. Where two fragments meet, a constant is per site, and is to be multiplied by both coverages. The adsorbate's atoms vibrate harmonically on a rigid slab, with imaginary modes and those under 50 cm⁻¹ raised to that, which understates the entropy of what is loosely bound.", "°C": [200, 300, 400], "forward": {"rev-vdW-DF2_zero_point_change_to_the_top_eV": -0.07, "rev-vdW-DF2_prefactor_over_the_top_at_300_°C_per_s": "8.2e+12", "log10_rate_constant_per_s": {"rev-vdW-DF2": [-6.9, -3.4, -1.0], "r²SCAN+rVV10": [-8.8, -5.0, -2.3], "optB88-vdW": [-6.8, -3.3, -0.8], "RPBE": [-7.7, -4.1, -1.5], "range": [2.0, 1.7, 1.5], "range_without_RPBE": [2.0, 1.7, 1.5]}}, "backward": {"rev-vdW-DF2_zero_point_change_to_the_top_eV": -0.03, "rev-vdW-DF2_prefactor_over_the_top_at_300_°C_per_s": "8.4e+12", "log10_rate_constant_per_s": {"rev-vdW-DF2": [8.2, 9.1, 9.7], "r²SCAN+rVV10": [7.9, 8.8, 9.4], "optB88-vdW": [8.1, 9.0, 9.6], "RPBE": [8.6, 9.4, 9.9], "range": [0.7, 0.6, 0.5], "range_without_RPBE": [0.3, 0.3, 0.3]}}}, "in_rev-vdW-DF2": {"apart": {"BN*": "B to 2 Al and 1 Ta; N to 2 Al", "B*": "B to 3 Al and 1 Ta", "N*": "N to 2 Al and 1 Ta"}, "along_the_path": {"before": {"eV_against_the_top_on_the_structures_mesh": -1.66, "parting_B1–N2_Å": 1.43, "bonded": "B to 2 Al and 1 Ta; N to 2 Al and 1 Ta"}, "top": {"eV_against_the_top_on_the_structures_mesh": 0.0, "parting_B1–N2_Å": 2.41, "bonded": "B to 3 Al and 1 Ta; N to 2 Al and 1 Ta"}, "after": {"eV_against_the_top_on_the_structures_mesh": -0.66, "parting_B1–N2_Å": 4.04, "bonded": "B to 3 Al and 1 Ta; N to 2 Al and 1 Ta"}}, "at_the_top": {"bonds_to_the_slab_Å": {"B1–Al(s)": [2.12, 2.23, 2.24], "B1–Ta(s)": [2.73], "N2–Al(s)": [1.84, 1.84], "N2–Ta(s)": [2.05]}, "bader_charge_e": "not given, as its basins were doubtful", "work_function_eV": {"clean": 4.01, "with_it": 4.24}, "d_band_centre_of_the_bonded_atoms_when_clean_eV": 0.47, "largest_move_of_a_slab_atom_Å": 0.36, "wavenumbers_cm-1": "160i 389 434 440 464 637", "structure_Å": "B1 0.00 0.00 0.65; N2 -2.06 1.26 0.54; Ta(s) -2.06 0.09 -1.14; Al(s) 0.73 0.02 -1.34; Al(s) -0.68 -2.07 0.23; Al(s) -0.47 2.15 0.28; Al(s) -3.58 2.18 0.09"}}, "run_times": ["a search for a fragment's poses with the learned potential PET-MAD (86 atoms): 131 s on 16 vCPUs (AMD EPYC).", "a search for a step's saddles with the learned potential PET-MAD (86 atoms): 1,171 s on 16 vCPUs (AMD EPYC).", "rev-vdW-DF2 search for a saddle and its ends in our DFT code, with the learned potential PET-MAD choosing the steps (86 atoms): 769 s on 16 vCPUs (AMD EPYC).", "rev-vdW-DF2 relaxation of a slab in our DFT code (84 atoms): 35 s on 16 vCPUs (AMD EPYC).", "rev-vdW-DF2 single point on a slab in our DFT code, with a search for lower electronic states, 3 runs (84 to 86 atoms): 15 to 190 s each on 16 vCPUs (AMD EPYC).", "r²SCAN+rVV10 single point on a slab in our DFT code, with a search for lower electronic states, 2 runs (84 to 86 atoms): 89 to 433 s each on 16 vCPUs (AMD EPYC, Intel Xeon).", "optB88-vdW single point on a slab in our DFT code, with a search for lower electronic states, 2 runs (84 to 86 atoms): 33 to 43 s each on 16 vCPUs (AMD EPYC).", "RPBE single point on a slab in our DFT code, with a search for lower electronic states, 2 runs (84 to 86 atoms): 25 to 36 s each on 16 vCPUs (AMD EPYC).", "searches for saddles and their ends with a learned potential, and not DFT (86 atoms): 8 s on one shared H100.", "rev-vdW-DF2 force constants of an adsorbate by finite differences in our DFT code (86 atoms): 161 s on 16 vCPUs (AMD EPYC)."]}